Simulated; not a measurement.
{"series": "On surfaces of AlF₃, AlCl(CH₃)₂ hands one CH₃ to a metal atom that has 2 already, and leaves with one of the surface's halogen atoms", "what_changes": "the face or the site", "about": "These values are gathered from the members' own records, and the series may have further members that aren't given here. A pair of members is compared in the methods that have both. The methods disagree on it if two put it in opposite orders, each by more than any stated margin, and it's otherwise too close to tell if one is within that margin. Signs are counted likewise. A percentage is null where the mean size is within the margin. Agreement between methods doesn't show that they're right.", "quantities": [{"quantity": "the adsorption energy, in eV", "methods_and_checks": ["A model of a step in thermal atomic layer etching. Materials and reagents are varied systematically, so this pair needn't be a known or workable etch. A star marks what is bound to the surface. Each gas is the one written molecule, though some would condense or form dimers, as those of Al and Ga do strongly. Plane-wave PAW DFT on slabs in the DFT code, with no zero-point terms. A learned potential proposed the structures, r²SCAN+rVV10 converged them, and any other method is a single point on those. This sort missed our check against the temperatures at which chlorosilanes begin to exchange Cl for F on fluoride powders, which tests only an order. Over 14 cases, the path's highest point over the free reagent in r²SCAN+rVV10 put 16 of 22 like pairs (73%) in the measured order, where the mark was 75% and chance gives 50%. No other reagent or sort of surface was tested. Si(CH₃)₄, which doesn't react, lay above SiCl₄ on 5 of the 5 fluorides that have both values, where the mark was 5 of 6. No single step's measured barrier was found. RPBE has no dispersion term, so can put a state that dispersion binds, as it does a large adsorbed molecule, far too high. The methods' agreement is therefore also counted without it. A search with twice the effort and another seed led DFT to a highest saddle or a product over 0.1 eV lower in 8 of 28 repeated cases (by up to 1.19 eV), and to another sort of outcome in 3. On bare oxides alone, it found a lower one in 4 of 7. "], "members": [{"member": "α-AlF₃(01-12) at its fivefold site", "note": "No reliable value was found."}, {"member": "α-AlF₃(01-12) at its sixfold site", "note": "F* + AlCl(CH₃)₂ → CH₃* + AlFCl(CH₃). The gas is bound as an adduct, by its Al to the surface's F. The forms with several ligands are from one search alone. Its own record lists a doubt.", "r²SCAN+rVV10": -2.11, "HSE06-D3(BJ)": -2.04, "rev-vdW-DF2": -1.81, "RPBE": -0.88, "ωB97M-V": -2.06}, {"member": "α-AlF₃(01-12) with one added AlF₃ unit", "note": "F* + AlCl(CH₃)₂ → CH₃* + AlFCl(CH₃). The gas is bound as an adduct, by its Al to the surface's F. The forms with several ligands are from one search alone. Its own record lists a doubt.", "r²SCAN+rVV10": -2.29, "HSE06-D3(BJ)": -2.21, "rev-vdW-DF2": -1.96, "RPBE": -0.91, "ωB97M-V": -2.24}], "agreement": {"margin": 0.03, "all methods but RPBE": {"on_each_member's_sign": {"agree": 2, "disagree": 0}, "on_each_pair's_order": {"agree": 1, "disagree": 0}}, "all methods": {"on_each_member's_sign": {"agree": 2, "disagree": 0}, "on_each_pair's_order": {"agree": 0, "disagree": 0, "too_close_to_tell": 1}}, "HSE06-D3(BJ) against r²SCAN+rVV10": {"on_each_member's_sign": {"agree": 2, "disagree": 0}, "on_each_pair's_order": {"agree": 1, "disagree": 0}, "mean_difference": 0.075, "mean_absolute_difference_as_percent_of_the_mean_size": 3.4, "mean_absolute_difference_in_changes_between_members_as_percent_of_their_mean_size": 5.6}, "rev-vdW-DF2 against r²SCAN+rVV10": {"on_each_member's_sign": {"agree": 2, "disagree": 0}, "on_each_pair's_order": {"agree": 1, "disagree": 0}, "mean_difference": 0.315, "mean_absolute_difference_as_percent_of_the_mean_size": 14.3, "mean_absolute_difference_in_changes_between_members_as_percent_of_their_mean_size": 16.7}, "ωB97M-V against r²SCAN+rVV10": {"on_each_member's_sign": {"agree": 2, "disagree": 0}, "on_each_pair's_order": {"agree": 1, "disagree": 0}, "mean_difference": 0.05, "mean_absolute_difference_as_percent_of_the_mean_size": 2.3, "mean_absolute_difference_in_changes_between_members_as_percent_of_their_mean_size": 0.0}, "RPBE against r²SCAN+rVV10": {"on_each_member's_sign": {"agree": 2, "disagree": 0}, "on_each_pair's_order": {"agree": 0, "disagree": 0, "too_close_to_tell": 1}, "mean_difference": 1.3, "mean_absolute_difference_as_percent_of_the_mean_size": 59.3, "mean_absolute_difference_in_changes_between_members_as_percent_of_their_mean_size": 83.3}}}]}